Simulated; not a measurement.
{"material": "amorphous Si₀.₈Sc₀.₂O₁.₆₃N₀.₁₈ on monolayer WS₂", "family": "amorphous insulators on monolayer channels", "design": {"channel": "WS2", "host": "Si", "guest": "Sc", "share": 0.2, "nitrogen": 0.1}, "what": "one periodic stack of amorphous Si₀.₈Sc₀.₂O₁.₆₃N₀.₁₈ and monolayer WS₂, with two interfaces", "formula": "Sc9W12H8N9O76S24Si36", "method": "A stack is periodic, with one perfect trigonal prismatic sheet of 12 formula units between the two faces of a film of the insulator. The film was melted and quenched alone by the learned potential PET-MAD, with every mass set to 25 u, and four hydrogens on each face, which extra anions balance (two H₂O in an oxide). Restraints kept it within 21 Å, the anions apart, and each hydrogen on an anion near its face. That potential, with D3's dispersion, laid the sheet on the film and set the stack's height. Then r²SCAN+rVV10 relaxed its atoms for up to about eight steps at Γ, and r²SCAN at one other k-point lined up the sheet and the film's middle by the potentials at their atoms. The insulator's edges are medians over 6 cells of the glass alone, which PET-MAD quenched and r²SCAN relaxed. They are from PBE0 with 1/ε∞ of exact exchange, in one snapshot of PET-MAD's zero-point and 300 K vibrations. The sheet is cut from the 2H crystal, as r²SCAN+rVV10 relaxes that. Its edges are the free sheet's in HSE06, each moved as spin–orbit coupling moves r²SCAN's. The code is our DFT code, but for the crystal, the spin–orbit shifts and the glass's ε∞, which are VASP's.", "check_against_measurements": {"summary": "This method failed its check, against 20 barriers for holes by photoemission on MoS₂ and WS₂ of one or more layers. A change of insulator was 1.31 eV off (root mean square), where 0.5 was allowed and predicting no change gives 1.28. The values were 1.0 eV off, and the worst, one each of TiO₂ and ZnO, 2.5 eV. Three changes of channel on silica were 0.95 eV off, against 0.57. Six conduction edges by internal photoemission were from 0.4 eV too low to 1.4 eV too high. These figures are from before hydrogen was tethered to the anions in the melt. The channel's gap, which the barrier for electrons subtracts, is unchecked, as are the density, the permittivity and the bonds.", "properties": {}}, "caveats": ["The barriers rest on the dipoles of the film's faces, which the potential and the assumed amount of hydrogen set, and the standard errors leave that out. The potential feels no long-range field, and nothing keeps a film unpolarised. So a stack's barriers are for the film's middle, between faces whose own can differ by 2 eV. An insulator that is grown on a sheet may meet it quite differently, and its screening of the sheet's gap isn't included.", "A stack has a gap if r²SCAN gives it over 0.3 eV at its one k-point. The others are averaged in, and the mean is unsound if they are the majority.", "By our own rule, a cell is partly crystallised if its cations' strongest Bragg peak is over half a perfect crystal's. Glassy ones have 0.15 to 0.4 of it, and some lie between.", "The hybrid's gaps of these glasses can miss those of real films by about 2 eV either way. Silica's is 9.9 eV against a measured 8.9 (Afanas'ev and Stesmans, 2000).", "The quick quench leaves defects in some films, such as molecules of water, or silicon with under four anions."], "against_photoemission": "This very pair wasn't compared. In the check's SiO₂ on monolayer WS₂, the barrier for holes is 0.97 eV above one group's measured value. In the check's SiO₂ on multilayer WS₂, the insulator's conduction edge over the channel's valence edge is 0.59 eV above one group's measured value, and the barrier for holes is 0.85 eV above one group's measured value. Nitrogen moves the valence edge, and this design may miss by another amount.", "this_stack": {"electron_barrier_ev": 1.838, "hole_barrier_ev": 3.495, "r2scan_gap_at_one_k_point_ev": 1.557}, "mean_of_all_stacks": {"electron_barrier_ev": 2.322, "hole_barrier_ev": 3.002, "percent_with_a_gap": 93.75}, "partly_crystallised": false, "strongest_bragg_peak_of_the_cations": 0.164, "closest_pair_across_without_hydrogen": {"atoms": "S–Si", "angstrom": 2.71}, "hydrogens_on_no_anion": 0, "oxygens_with_two_or_more_hydrogens": 0, "silicons_with_under_four_anions": 5, "quench_ps": 14.1, "structure_from_learned_potential": {"lattice_angstrom": [[10.97, 0.0, 0.0], [-5.485, 9.5, 0.0], [0.0, 0.0, 27.441]], "sites_fractional": [["W", 0.1569, 0.6746, 0.0561], ["S", 0.824, 0.3419, 0.9988], ["S", 0.8254, 0.3428, 0.1126], ["W", 0.3247, 0.0094, 0.0561], ["S", 0.9918, 0.6753, 0.9987], ["S", 0.9907, 0.6759, 0.1126], ["W", 0.1573, 0.174, 0.0555], ["S", 0.8219, 0.8412, 0.9977], ["S", 0.8241, 0.842, 0.1121], ["W", 0.323, 0.5076, 0.0563], ["S", 0.9914, 0.1753, 0.9984], ["S", 0.9904, 0.1747, 0.1121], ["W", 0.4918, 0.8423, 0.0557], ["S", 0.1584, 0.5095, 0.9993], ["S", 0.1556, 0.5075, 0.1124], ["W", 0.4913, 0.3418, 0.056], ["S", 0.1588, 0.0081, 0.9986], ["S", 0.1572, 0.0082, 0.1126], ["W", 0.6573, 0.6753, 0.0554], ["S", 0.325, 0.3423, 0.9991], ["S", 0.3238, 0.3413, 0.1128], ["W", 0.8236, 0.0082, 0.055], ["S", 0.4888, 0.6746, 0.9994], ["S", 0.491, 0.6751, 0.1127], ["W", 0.6576, 0.1758, 0.0562], ["S", 0.3242, 0.8424, 0.9996], ["S", 0.3247, 0.8419, 0.1124], ["W", 0.8244, 0.5092, 0.0557], ["S", 0.4911, 0.1753, 0.9992], ["S", 0.491, 0.1757, 0.1132], ["W", 0.9914, 0.842, 0.0553], ["S", 0.6571, 0.5082, 0.9988], ["S", 0.6577, 0.5097, 0.1126], ["W", 0.9906, 0.3415, 0.0554], ["S", 0.6565, 0.0093, 0.9987], ["S", 0.6583, 0.0085, 0.1126], ["O", 0.7303, 0.6513, 0.5957], ["Si", 0.7806, 0.3172, 0.6297], ["Si", 0.6796, 0.3384, 0.5317], ["O", 0.3082, 0.1751, 0.7011], ["O", 0.6203, 0.6747, 0.8963], ["O", 0.2089, 0.8987, 0.7035], ["O", 0.0654, 0.7282, 0.3385], ["O", 0.7079, 0.2607, 0.5761], ["Si", 0.5371, 0.546, 0.8573], ["O", 0.4029, 0.4355, 0.3695], ["Sc", 0.1823, 0.5728, 0.4512], ["O", 0.4757, 0.9221, 0.8186], ["O", 0.3857, 0.5293, 0.8459], ["Si", 0.0779, 0.1226, 0.8011], ["O", 0.1164, 0.6598, 0.5151], ["O", 0.3429, 0.0308, 0.4884], ["O", 0.4968, 0.6671, 0.7262], ["O", 0.6963, 0.2971, 0.4765], ["N", 0.1403, 0.0103, 0.7791], ["Si", 0.6973, 0.4838, 0.3199], ["O", 0.8785, 0.2138, 0.4326], ["Si", 0.1183, 0.7751, 0.6654], ["Si", 0.6967, 0.9499, 0.5046], ["Sc", 0.2346, 0.0617, 0.4314], ["O", 0.1694, 0.1904, 0.3918], ["Sc", 0.3025, 0.826, 0.3497], ["O", 0.2011, 0.8233, 0.8292], ["Si", 0.4923, 0.8302, 0.4149], ["O", 0.2465, 0.0666, 0.5643], ["O", 0.7212, 0.9191, 0.7083], ["Si", 0.6672, 0.8307, 0.9172], ["O", 0.0043, 0.8888, 0.8625], ["O", 0.9938, 0.4566, 0.3153], ["Si", 0.3204, 0.4496, 0.6], ["Sc", 0.8019, 0.3515, 0.4149], ["O", 0.6374, 0.8474, 0.5504], ["O", 0.2692, 0.3866, 0.7196], ["Sc", 0.8157, 0.1207, 0.7167], ["O", 0.0304, 0.0221, 0.6281], ["O", 0.7105, 0.3982, 0.6555], ["N", 0.7213, 0.8504, 0.2335], ["O", 0.2506, 0.3309, 0.5582], ["O", 0.3095, 0.2086, 0.3126], ["N", 0.2729, 0.6447, 0.3101], ["Si", 0.5163, 0.0059, 0.7664], ["O", 0.4288, 0.5985, 0.5754], ["N", 0.1862, 0.2504, 0.837], ["Sc", 0.7564, 0.5905, 0.6615], ["O", 0.0343, 0.9365, 0.4473], ["O", 0.0764, 0.962, 0.2952], ["O", 0.3329, 0.9768, 0.2886], ["O", 0.272, 0.4703, 0.477], ["O", 0.2567, 0.5417, 0.2151], ["O", 0.1694, 0.6591, 0.6643], ["O", 0.5261, 0.4036, 0.8798], ["Si", 0.8024, 0.7277, 0.7875], ["O", 0.7727, 0.1881, 0.6587], ["Si", 0.9586, 0.5269, 0.5058], ["O", 0.8289, 0.9455, 0.4765], ["O", 0.7798, 0.7, 0.4916], ["O", 0.872, 0.9346, 0.3658], ["Si", 0.267, 0.0401, 0.736], ["Si", 0.26, 0.2978, 0.3475], ["O", 0.3917, 0.8215, 0.5639], ["O", 0.511, 0.2893, 0.5383], ["N", 0.8201, 0.5152, 0.5369], ["N", 0.7788, 0.8292, 0.2615], ["O", 0.1521, 0.8503, 0.6102], ["O", 0.58, 0.3992, 0.2787], ["O", 0.4695, 0.8904, 0.7224], ["O", 0.3216, 0.7611, 0.4247], ["Si", 0.3695, 0.3395, 0.693], ["O", 0.1593, 0.4566, 0.7924], ["Si", 0.0864, 0.4911, 0.6539], ["Si", 0.5396, 0.5887, 0.373], ["O", 0.3843, 0.0172, 0.8914], ["O", 0.7136, 0.3858, 0.3598], ["Si", 0.2182, 0.4128, 0.8415], ["O", 0.7826, 0.113, 0.5213], ["Si", 0.0031, 0.6043, 0.2973], ["Si", 0.234, 0.0353, 0.3132], ["Si", 0.2475, 0.6578, 0.2493], ["Si", 0.9152, 0.232, 0.4914], ["O", 0.0912, 0.6479, 0.246], ["Si", 0.5564, 0.8218, 0.6989], ["Si", 0.1502, 0.4848, 0.3333], ["O", 0.9538, 0.6965, 0.672], ["O", 0.9477, 0.7195, 0.79], ["Si", 0.9138, 0.8603, 0.4893], ["Si", 0.5766, 0.5881, 0.7462], ["O", 0.159, 0.4628, 0.8885], ["Sc", 0.9551, 0.0736, 0.4124], ["O", 0.9779, 0.3875, 0.5146], ["Si", 0.8892, 0.932, 0.8369], ["O", 0.6807, 0.1175, 0.764], ["Si", 0.219, 0.3225, 0.5012], ["O", 0.7444, 0.6851, 0.7288], ["O", 0.0386, 0.4002, 0.7051], ["O", 0.5809, 0.9148, 0.4626], ["O", 0.3427, 0.7633, 0.8949], ["O", 0.5234, 0.6982, 0.4056], ["Si", 0.4943, 0.7666, 0.584], ["Sc", 0.9092, 0.8066, 0.3294], ["O", 0.0517, 0.2064, 0.4912], ["N", 0.9801, 0.8426, 0.5439], ["Sc", 0.2462, 0.8518, 0.5427], ["Si", 0.1272, 0.3643, 0.7439], ["Si", 0.8189, 0.6694, 0.5481], ["Si", 0.3594, 0.1619, 0.5229], ["N", 0.685, 0.6194, 0.3476], ["O", 0.5086, 0.9168, 0.3667], ["O", 0.9489, 0.4369, 0.6208], ["O", 0.1981, 0.4601, 0.6275], ["O", 0.1436, 0.4737, 0.391], ["O", 0.0242, 0.1921, 0.7538], ["O", 0.4127, 0.0724, 0.762], ["O", 0.8456, 0.5824, 0.2886], ["Si", 0.087, 0.9575, 0.5916], ["Si", 0.3512, 0.8814, 0.8577], ["O", 0.3639, 0.8118, 0.2271], ["Si", 0.081, 0.8599, 0.8157], ["O", 0.2959, 0.231, 0.4829], ["O", 0.9572, 0.5281, 0.4458], ["O", 0.3933, 0.3901, 0.637], ["O", 0.1741, 0.3537, 0.3154], ["O", 0.2606, 0.9946, 0.3691], ["O", 0.5235, 0.7945, 0.6411], ["O", 0.5234, 0.4397, 0.7184], ["O", 0.7871, 0.941, 0.8794], ["N", 0.6317, 0.5945, 0.8046], ["H", 0.3659, 0.8189, 0.1917], ["H", 0.4898, 0.3218, 0.2886], ["H", 0.3347, 0.9421, 0.2559], ["H", 0.1993, 0.444, 0.2234], ["H", 0.275, 0.6639, 0.8908], ["H", 0.0633, 0.4023, 0.8983], ["H", 0.4174, 0.1052, 0.8746], ["H", 0.4494, 0.3524, 0.9022]]}, "structure_after_r2scan": {"lattice_angstrom": [[10.97, 0.0, 0.0], [-5.485, 9.5, 0.0], [0.0, 0.0, 27.441]], "sites_fractional": [["W", 0.1221, 0.702, 0.0561], ["S", 0.7883, 0.3695, 0.9987], ["S", 0.7887, 0.3688, 0.1132], ["W", 0.2895, 0.0364, 0.056], ["S", 0.9559, 0.7018, 0.9987], ["S", 0.9561, 0.7029, 0.1135], ["W", 0.1219, 0.2014, 0.0556], ["S", 0.7888, 0.8676, 0.9981], ["S", 0.7889, 0.8694, 0.1123], ["W", 0.2882, 0.5352, 0.0561], ["S", 0.9562, 0.203, 0.9981], ["S", 0.9547, 0.2012, 0.1125], ["W", 0.4558, 0.8691, 0.0551], ["S", 0.1218, 0.5358, 0.9988], ["S", 0.1209, 0.5347, 0.113], ["W", 0.4553, 0.3692, 0.0562], ["S", 0.1232, 0.0355, 0.9984], ["S", 0.1224, 0.0356, 0.1131], ["W", 0.6219, 0.7018, 0.0555], ["S", 0.289, 0.3689, 0.9986], ["S", 0.2875, 0.368, 0.1131], ["W", 0.788, 0.0353, 0.0548], ["S", 0.4546, 0.7013, 0.9985], ["S", 0.4559, 0.7028, 0.1128], ["W", 0.6218, 0.2023, 0.0561], ["S", 0.2878, 0.8692, 0.9988], ["S", 0.2894, 0.8693, 0.1129], ["W", 0.7893, 0.5363, 0.0563], ["S", 0.4554, 0.2031, 0.9987], ["S", 0.4558, 0.2027, 0.1134], ["W", 0.9567, 0.8688, 0.056], ["S", 0.6224, 0.5345, 0.999], ["S", 0.6222, 0.5361, 0.1133], ["W", 0.9547, 0.3685, 0.0558], ["S", 0.6212, 0.0365, 0.998], ["S", 0.6224, 0.0349, 0.1127], ["O", 0.7402, 0.6436, 0.5957], ["Si", 0.7897, 0.3107, 0.6298], ["Si", 0.6924, 0.3319, 0.5314], ["O", 0.3171, 0.1703, 0.7025], ["O", 0.6146, 0.6857, 0.897], ["O", 0.2154, 0.8924, 0.7045], ["O", 0.0755, 0.7173, 0.3382], ["O", 0.719, 0.2532, 0.5757], ["Si", 0.5377, 0.5569, 0.8584], ["O", 0.4118, 0.4252, 0.3688], ["Sc", 0.1952, 0.5641, 0.4521], ["O", 0.4799, 0.9094, 0.819], ["O", 0.3914, 0.5405, 0.8389], ["Si", 0.0888, 0.1216, 0.8019], ["O", 0.1282, 0.6536, 0.5146], ["O", 0.356, 0.0226, 0.4881], ["O", 0.5093, 0.6608, 0.7249], ["O", 0.7119, 0.2918, 0.476], ["N", 0.1508, 0.0083, 0.7807], ["Si", 0.7054, 0.4732, 0.3202], ["O", 0.8924, 0.2061, 0.4322], ["Si", 0.1272, 0.768, 0.6665], ["Si", 0.7086, 0.9429, 0.5042], ["Sc", 0.2476, 0.0509, 0.4312], ["O", 0.1829, 0.1791, 0.3924], ["Sc", 0.3121, 0.8145, 0.348], ["O", 0.2098, 0.8244, 0.8323], ["Si", 0.5028, 0.8219, 0.4143], ["O", 0.2592, 0.0565, 0.5641], ["O", 0.7328, 0.9146, 0.7083], ["Si", 0.6555, 0.8466, 0.9127], ["O", 0.0128, 0.8912, 0.8642], ["O", 0.001, 0.4443, 0.3177], ["Si", 0.3321, 0.4431, 0.601], ["Sc", 0.8172, 0.3451, 0.4142], ["O", 0.6483, 0.84, 0.5498], ["O", 0.2777, 0.3837, 0.7207], ["Sc", 0.8245, 0.1163, 0.718], ["O", 0.0464, 0.0189, 0.628], ["O", 0.7192, 0.3937, 0.654], ["N", 0.7108, 0.8178, 0.2355], ["O", 0.2656, 0.3229, 0.5592], ["O", 0.3193, 0.1972, 0.3124], ["N", 0.2798, 0.6293, 0.3101], ["Si", 0.5225, 0.9953, 0.7673], ["O", 0.4421, 0.5908, 0.5758], ["N", 0.2023, 0.2574, 0.8342], ["Sc", 0.7637, 0.5848, 0.6627], ["O", 0.0477, 0.9295, 0.4484], ["O", 0.0841, 0.9516, 0.2952], ["O", 0.3384, 0.9632, 0.287], ["O", 0.2852, 0.4613, 0.4775], ["O", 0.2616, 0.5227, 0.2151], ["O", 0.1767, 0.6509, 0.6651], ["O", 0.5109, 0.4126, 0.8848], ["Si", 0.8125, 0.7272, 0.7895], ["O", 0.7786, 0.1815, 0.6595], ["Si", 0.9701, 0.5211, 0.5051], ["O", 0.8423, 0.9393, 0.4769], ["O", 0.7918, 0.6938, 0.492], ["O", 0.8848, 0.9219, 0.3671], ["Si", 0.2751, 0.0343, 0.7374], ["Si", 0.2696, 0.2857, 0.3475], ["O", 0.4024, 0.8119, 0.5632], ["O", 0.5232, 0.2817, 0.537], ["N", 0.832, 0.5086, 0.5363], ["N", 0.7799, 0.81, 0.2624], ["O", 0.1639, 0.8426, 0.6109], ["O", 0.5906, 0.3901, 0.2782], ["O", 0.4787, 0.8822, 0.7224], ["O", 0.3323, 0.7529, 0.4241], ["Si", 0.3786, 0.3351, 0.6955], ["O", 0.1552, 0.4521, 0.7913], ["Si", 0.0949, 0.4834, 0.6534], ["Si", 0.5482, 0.5789, 0.3724], ["O", 0.4049, 0.0173, 0.8925], ["O", 0.72, 0.3752, 0.3606], ["Si", 0.2256, 0.4174, 0.8393], ["O", 0.7934, 0.1064, 0.5204], ["Si", 0.0118, 0.5912, 0.2978], ["Si", 0.2424, 0.0237, 0.3125], ["Si", 0.2546, 0.6401, 0.2488], ["Si", 0.9278, 0.225, 0.4912], ["O", 0.0995, 0.6324, 0.2467], ["Si", 0.5681, 0.8163, 0.6989], ["Si", 0.1584, 0.4714, 0.3344], ["O", 0.9619, 0.6902, 0.671], ["O", 0.9566, 0.7172, 0.7931], ["Si", 0.9264, 0.8534, 0.4901], ["Si", 0.5875, 0.584, 0.7484], ["O", 0.1708, 0.4647, 0.8879], ["Sc", 0.9677, 0.0643, 0.4128], ["O", 0.9916, 0.3821, 0.5131], ["Si", 0.8988, 0.9345, 0.8385], ["O", 0.6872, 0.1076, 0.7652], ["Si", 0.2315, 0.3136, 0.5022], ["O", 0.756, 0.6788, 0.7307], ["O", 0.0447, 0.3894, 0.7034], ["O", 0.5942, 0.9072, 0.4614], ["O", 0.3437, 0.7573, 0.8976], ["O", 0.5314, 0.6885, 0.4048], ["Si", 0.5063, 0.7588, 0.5841], ["Sc", 0.918, 0.7946, 0.3288], ["O", 0.064, 0.199, 0.4922], ["N", 0.9913, 0.835, 0.5448], ["Sc", 0.2573, 0.8442, 0.5436], ["Si", 0.1329, 0.3578, 0.744], ["Si", 0.8301, 0.6622, 0.5487], ["Si", 0.3714, 0.1531, 0.5228], ["N", 0.6944, 0.609, 0.3478], ["O", 0.5178, 0.9068, 0.3656], ["O", 0.9578, 0.4296, 0.6199], ["O", 0.2074, 0.4555, 0.6257], ["O", 0.1542, 0.4631, 0.3922], ["O", 0.0314, 0.1859, 0.7538], ["O", 0.4212, 0.0641, 0.7623], ["O", 0.8549, 0.5708, 0.2895], ["Si", 0.0994, 0.9499, 0.5922], ["Si", 0.3603, 0.877, 0.8599], ["O", 0.3753, 0.794, 0.2282], ["Si", 0.0897, 0.8597, 0.8183], ["O", 0.3054, 0.2203, 0.483], ["O", 0.9697, 0.5228, 0.445], ["O", 0.4046, 0.3866, 0.6392], ["O", 0.178, 0.3375, 0.3171], ["O", 0.269, 0.9815, 0.3682], ["O", 0.536, 0.7901, 0.6409], ["O", 0.5322, 0.4333, 0.7215], ["O", 0.7955, 0.9457, 0.8786], ["N", 0.6412, 0.5989, 0.8072], ["H", 0.4091, 0.796, 0.1955], ["H", 0.4996, 0.3111, 0.2863], ["H", 0.3421, 0.9325, 0.254], ["H", 0.1822, 0.4303, 0.2101], ["H", 0.2768, 0.6578, 0.8926], ["H", 0.0738, 0.4089, 0.8973], ["H", 0.4644, 0.1074, 0.8777], ["H", 0.4199, 0.3319, 0.8766]]}, "definitions": "The barrier for holes is the channel's valence edge less the insulator's, and that for electrons is the insulator's conduction edge less the channel's. By our own rule, the glass's valence edge passes over one filled level for every 20 anions, which in oxides usually puts it 0.2 to 0.7 eV under the highest, and with nitrogen can put it further. Its conduction edge passes over up to as many empty levels that are spread over fewer than ten atoms.", "run_times": ["r²SCAN and HSE06 on the channel in our DFT code, 2 runs (3 to 12 atoms): 22 to 28 s each on 16 vCPUs (AMD EPYC, Intel Xeon).", "melt, quench and vibrations of the glass with PET-MAD, 6 runs (115 atoms): 2,435 to 3,350 s each on 4 vCPUs (AMD EPYC).", "r²SCAN relaxation of the glass in our DFT code, 6 runs (115 atoms): 192 to 335 s each on 16 vCPUs (AMD EPYC, Intel Xeon).", "levels of the glass in our DFT code, once with HSE06 and twice with dielectric-dependent PBE0, 6 runs (115 atoms): 290 to 438 s each on 16 vCPUs (AMD EPYC, Intel Xeon).", "melt and quench of the film with PET-MAD, 16 runs (138 atoms): 1,640 to 3,839 s each on 4 vCPUs (AMD EPYC).", "relaxation of the sheet on the film with PET-MAD and D3, 16 runs (174 atoms): 450 to 1,031 s each on 4 vCPUs (AMD EPYC).", "r²SCAN+rVV10 relaxation of the stack in our DFT code, 16 runs (174 atoms): 57 to 226 s each on 16 vCPUs (AMD EPYC, Intel Xeon)."]}